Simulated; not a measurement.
{"formula": "BaLaAu4", "space_group": "I-4m2", "property": "Mössbauer parameters", "of": {"nucleus": "197Au"}, "method": {"name": "r²SCAN", "program": "dft", "known_error": "Those of linear gold(I) were 11 to 38% too small, and those of square-planar gold(III) up to 1.9 mm/s off, most of all where the measured one is near zero."}, "notes": ["Spin–orbit coupling is left out, which can move the gradients at and beside Au. In our tests it moved some heavy elements' by next to nothing, and Bi's in Bi₂Se₃ by over half.", "Where the asymmetry is near 1, the signs and Vzz's axis say little.", "The line was fitted to shifts from −1.47 to +2.45 mm/s, so one outside that range may be further off."], "values": {"sites": {"Au1": {"isomer_shift_mm_per_s": null, "quadrupole_splitting_mm_per_s": 3.51, "Vzz_1e21_V_per_m2": 29.7, "asymmetry": 0.86, "Vzz_axis": "at right angles to c"}, "Au2": {"isomer_shift_mm_per_s": null, "quadrupole_splitting_mm_per_s": 2.89, "Vzz_1e21_V_per_m2": 24.9, "asymmetry": 0.76, "Vzz_axis": "at right angles to c"}}}, "structure": {"cell": {"a": 4.265, "c": 17.796}, "sites": [["Ba", "2a", 0, 0, 0], ["La", "2c", 0, 0.5, 0.25], ["Au", "4e", 0, 0, 0.4214], ["Au", "4f", 0, 0.5, 0.6739]], "relaxed_in": "r²SCAN", "starting_structure": "a calculated one from the Alexandria database"}, "ground_state": {"method": "r²SCAN", "program": "dft", "energy_above_hull_meV_per_atom": 82, "magnetic_order": "none"}, "notes_on_the_results": {"notes": ["The parameters are for atoms at rest. Velocities are for the γ ray of 77.3 keV. The splitting has the sign of eQVzz, for the ground level's tabulated quadrupole moment Q of +547 mb (Stone, IAEA, INDC(NDS)-0833, 2021). A site's number counts its element's sites in the structure's order.", "At Au1 the isomer shift comes out as +5.38 mm/s.", "At Au2 the isomer shift comes out as +5.07 mm/s.", "By Löwdin's projections in the DFT code, Au1's d orbitals hold 9.72 electrons, and dxy + dx²−y² − (dxz + dyz)/2 − dz² is −0.01, with z along the axis of Vzz; Au2's d orbitals hold 9.68 electrons, and dxy + dx²−y² − (dxz + dyz)/2 − dz² is 0.00, with z along the axis of Vzz. These counts move charge from anions to cations, so they compare only between sites with like neighbours, and to about 0.03 electron. A positive imbalance makes Vzz more positive, but uneven p orbitals, which aren't counted, often outweigh it.", "The isomer shift is against a source in Pt, from the density at the nucleus by a straight line that is fitted to the measured shifts of 12 sites. It misses those by nearly a fifth of their range, so the shift isn't given as a value.", "The remaining notes are on the crystal's structure and ground state.", "The crystal lies 82 meV per atom above another structure of this formula, one built by analogy with a form of BaCaAu₄, in space group P6/mmm."]}, "run_times": {"this_property": ["r²SCAN single point with electric field gradients (6 atoms, 2,352 k-points): 2.6 min on 4 vCPUs (Intel Xeon).", "r²SCAN single point with electric field gradients on a coarser k-mesh as a check (6 atoms, 1,125 k-points): 27 s on 4 vCPUs (Intel Xeon).", "r²SCAN single point (6 atoms, 512 k-points): 40 s on 4 vCPUs (Intel Xeon).", "Together these used 15 vCPU-minutes."]}}